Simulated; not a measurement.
{"formula": "Sc2Ni", "space_group": "C2/m", "property": "orbital make-up of the electronic states", "method": {"name": "r²SCAN, with Löwdin's projections of the states", "program": "our DFT code", "known_error": "In our tests on 61 crystals, our DFT code and VASP agreed within 0.05 eV on a centre and 1 point on a share nine times in ten, but another choice of orbitals often changes a share by 10 to 60% of itself, and typically moves a centre by 0.1 eV, or by 0.3 for an early metal's d and 0.7 for a metal's p."}, "notes": ["Our DFT code projects the states on free atoms' orbitals, made orthogonal by Löwdin's method, and our own script averages over energy, so counts and shares are approximate.", "A shell's centre is the mean energy of the middle 80% of its filled states, over all its element's atoms, and its marks are the means around their 10% and 90% points. Its count includes its share of the bonds, so a formally empty shell has one too.", "Energies are from the Fermi level, and states are counted down to −12 eV, or −17 for Sc 3d. A shell may have gaps between its marks, so its centre is a mean and needn't be a level. Weight in a distant band can pull a mark far out, and the centre too.", "Densities of states are of both spins, and are converged to about 5%, except beside narrow peaks and in dips. Those at the Fermi level are averaged over about 0.1 eV, so beside a steep edge they take in its tail.", "The rest of the states lies in shells that aren't named, such as most elements' outer s, or in no orbital, as between the atoms. Most metals' empty p shells aren't projected on, so their neighbours' counts and shares take in part of that weight.", "The d shell of Sc is wide enough to take in part of the neighbours' states, so its weight in the filled states and at the Fermi level can be too high."], "caution": "The crystal's structure or ground state is in some doubt; see the notes after the results.", "structure": {"cell": {"a": 11.407, "b": 3.357, "c": 7.311, "beta": 124.48}, "sites": [["Sc", "4i", 0.091, 0, 0.3877], ["Sc", "4i", 0.3375, 0, 0.9297], ["Ni", "4i", 0.3739, 0, 0.3159]], "relaxed_in": "r²SCAN", "starting_structure": "a calculated one from the Alexandria database"}, "values": {"filled_shells": {"Sc 3d": {"electrons_per_atom": 1.9, "centre_eV": -1.52, "lower_mark_eV": -3.1, "upper_mark_eV": -0.2}, "Ni 3d": {"electrons_per_atom": 8.9, "centre_eV": -2.25, "lower_mark_eV": -2.9, "upper_mark_eV": -1.5}}, "states_at_the_fermi_level_per_eV_per_atom": 0.73, "mean_states_per_eV_per_atom_in_ranges_from_the_fermi_level": {"−1.5 to 0 eV": 0.79, "−0.3 to 0 eV": 0.76, "0 to 0.3 eV": 0.81, "0 to 1.5 eV": 1.12}, "shares_at_the_fermi_level_percent": {"Sc 3d": 68, "Ni 3d": 12, "the rest": 20}, "states_at_the_fermi_level_per_eV_per_atom_of_its_element": {"Sc 3d": 0.75, "Ni 3d": 0.26}}, "ground_state": {"method": "r²SCAN", "program": "our DFT code", "energy_above_hull_meV_per_atom": 18, "magnetic_order": "ferromagnetic", "kind_of_order_is_decided_in_this_method": false}, "notes_on_the_results": {"notes": ["Within 1.5 eV of the Fermi level the density of states, per eV and atom and averaged over about 0.1 eV, is highest (1.57) at the upper end of that range. Within 1.5 eV of the Fermi level it is lowest (0.59) at −1.00 eV.", "The remaining notes are on the crystal's structure and ground state.", "The crystal lies 18 meV per atom above another structure of this formula, one built by analogy with a form of Sc₂Pt, in space group Pnma.", "The magnetic order is undecided, since a rougher run with opposed spins, which are slight within the atomic spheres, ended near or below parallel spins and wasn't followed up. DFT often gives a metal weak moments that the real one lacks, so this one's may not be real."]}, "run_times": {"this_property": ["Our DFT code, r²SCAN single point with density of states (6 atoms, 12×12×12 k-mesh, 21×21×21 k-mesh for the density of states, spin-polarised): 93 s on 16 vCPUs (AMD EPYC)."]}}